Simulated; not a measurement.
{"formula": "K3NaFe2O8", "space_group": "P-3m1", "property": "magnetic ordering temperature, exchange couplings and magnons", "method": {"name": "r²SCAN+U (U = 2.5 eV on Fe) fit to collinear orders' energies, with a classical Monte Carlo", "program": "The DFT code and UppASD 6.0.2", "known_error": "On oxides and fluorides with a U it was mostly too low, and came within a quarter of the measured ordering temperature for 7 of 9 in our first test but only 1 of 11 in a second, where it gave 0.1 to 2 times the measured one, and it was far too high for a ferromagnetic iodide."}, "notes": ["These values belong to the calculated collinear order, which may well not be the real one, and another order would have others.", "The couplings are from the energies of collinear orders, with the relaxed crystal held. 13 runs were made, in cells of up to 28 atoms. The k-meshes have 24 to 48 points.", "The model leaves out anisotropy, which can hold a collinear order against a small gain.", "The Curie–Weiss temperature is much rougher than an ordering temperature, and can have the wrong sign where couplings compete.", "A coupling's neighbours are the number of such pairs that an atom of its first site has, on average.", "With the same couplings, quantum spins S would have mean-field and Curie–Weiss temperatures (S + 1)/S times as large as these classical ones.", "With a U the couplings and magnons may still be too strong. Classical spins order too low, which can hide that in the temperature.", "The remaining notes are on the crystal's structure and ground state.", "In our tests on oxides, the gap in r²SCAN with a U missed measured ones by 0.5 eV on average, and was about as often too wide as too narrow.", "r²SCAN+U can choose the wrong magnetic order, or give one to a crystal that really has none."], "caution": "Some of these results are doubtful; see the notes after them.", "structure": {"cell": {"a": 5.77, "c": 7.485}, "sites": [["K", "1a", 0, 0, 0], ["K", "2d", "1/3", "2/3", 0.3407], ["Na", "1b", 0, 0, 0.5], ["Fe", "2d", "1/3", "2/3", 0.7776], ["O", "2d", "1/3", "2/3", 0.9933], ["O", "6i", 0.1798, 0.8202, 0.6971]], "relaxed_in": "r²SCAN+U (U = 2.5 eV on Fe)", "starting_structure": "a calculated one from the Materials Project"}, "values": {"neel_temperature_K": null, "mean_field_temperature_K": null, "curie_weiss_temperature_K": -11, "model_keeps_the_order": false, "magnon_bandwidth_meV": null, "mean_spins_with_what_they_induce_μB": {"Fe": 2.0}, "chief_couplings": [{"pair": "Fe–Fe", "distance_Å": 4.71, "neighbours": 3, "spins": "67% opposed", "J_meV": -0.33}, {"pair": "Fe–Fe", "distance_Å": 5.33, "neighbours": 3, "spins": "67% opposed", "J_meV": -0.05}, {"pair": "Fe–Fe", "distance_Å": 5.77, "neighbours": 6, "spins": "67% opposed", "J_meV": -0.26}, {"pair": "Fe–Fe", "distance_Å": 7.45, "neighbours": 3, "spins": "parallel", "J_meV": 0.0}, {"pair": "Fe–Fe", "distance_Å": 7.49, "neighbours": 2, "spins": "parallel", "J_meV": -0.02}]}, "ground_state": {"method": "r²SCAN+U", "program": "dft", "energy_above_hull_meV_per_atom": 88, "magnetic_order": "antiferromagnetic"}, "notes_on_the_results": {"notes": ["They are fitted to E = −Σ J e·e over pairs of unit vectors, so a positive J favours parallel spins. There are 6 couplings, out to 7.9 Å, which take in those of longer bonds. Of the couplings, 1 is too small to tell from none, and taken as none. The fit misses the energies by 0.00 meV per spin, where those energies span 1.8 meV per spin.", "All of one atom's couplings add up to: Fe +0.86 meV. In such a sum each counts as positive where it favours this order. In the model, parallel spins lie 1.8 meV per spin above this order, with the structure held.", "Cooled in UppASD, the model ends in a spiral or canted state, 0.02 meV per spin below this order. That gain is 4.9% of the cooled state's energy. In that state the Fe–Fe pairs at 5.77 Å that are parallel in this order have a mean cosine of −0.90, and the Fe–Fe pairs at 5.77 Å that are opposed in this order have a mean cosine of −0.22.", "In a classical Monte Carlo (UppASD) the cooled state orders at 0.66 K, against 3.5 K in mean field. Since that state isn't the collinear order that was calculated, neither of its temperatures is given as a value. In one direction its order has next to no stiffness, since its layers or chains are hardly coupled or since couplings cancel, and a lone layer or chain of such spins never quite orders. So the Monte Carlo's figure is only an estimate: the temperature at which the order spreads across the finite sample that was simulated, or across one of its layers. Whether and where the real crystal orders would depend on its anisotropy and on quantum fluctuations, which are left out."]}, "run_times": {"this_property": ["r²SCAN+U single point, 7 runs (28 atoms, 24 k-points, spin-polarised): 10 to 21 s each on 16 vCPUs, summing to 95 s.", "r²SCAN+U single point, 6 runs (spin-polarised): from 18 s (14 atoms, 48 k-points) to 45 s (28 atoms, 36 k-points) on 4 vCPUs (AMD EPYC), summing to 2.9 min.", "UppASD, classical Heisenberg Monte Carlo temperature scan with the model's ground state (4 spins and 34 couplings per cell, supercells of some thousands of spins): 51 s on 16 vCPUs (AMD EPYC).", "Together these used 51 vCPU-minutes."]}}